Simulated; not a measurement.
{"formula": "Li2CuP2O7", "space_group": "C2/c", "property": "magnetic ordering temperature, exchange couplings and magnons", "method": {"name": "r²SCAN+U (U = 3 eV on Cu) fit to collinear orders' energies, with a classical Monte Carlo", "program": "The DFT code and UppASD 6.0.2", "known_error": "Our tests had too few crystals with such spins to give its error."}, "notes": ["These values belong to the calculated collinear order, which may well not be the real one, and another order would have others.", "The couplings are from the energies of collinear orders, with the relaxed crystal held. 16 runs were made, in cells of up to 48 atoms. The k-meshes have 18 to 36 points.", "Without a U, this fit gave KCuF₃ five times its measured temperature, so with spins on Cu its temperatures may be far too high.", "The model leaves out anisotropy, which can hold a collinear order against a small gain.", "The Curie–Weiss temperature is much rougher than an ordering temperature, and can have the wrong sign where couplings compete.", "A coupling's neighbours are the number of such pairs that an atom of its first site has, on average.", "With the same couplings, quantum spins S would have mean-field and Curie–Weiss temperatures (S + 1)/S times as large as these classical ones.", "With a U the couplings and magnons may still be too strong. Classical spins order too low, which can hide that in the temperature.", "The remaining notes are on the crystal's structure and ground state.", "In our tests on ten oxides and oxychlorides of divalent Cu, the gap in r²SCAN with a U missed measured ones by 0.4 eV on average, and was from 1.0 too narrow to 0.4 too wide.", "r²SCAN+U can choose the wrong magnetic order, or give one to a crystal that really has none."], "caution": "Some of these results are doubtful; see the notes after them.", "values": {"neel_temperature_K": null, "mean_field_temperature_K": null, "curie_weiss_temperature_K": -8.1, "model_keeps_the_order": false, "magnon_bandwidth_meV": null, "mean_spins_with_what_they_induce_μB": {"Cu": 1.0}, "chief_couplings": [{"pair": "Cu–Cu", "distance_Å": 4.32, "neighbours": 2, "spins": "opposed", "J_meV": -1.03}, {"pair": "Cu–Cu", "distance_Å": 4.88, "neighbours": 2, "spins": "parallel", "J_meV": -0.01}, {"pair": "Cu–Cu", "distance_Å": 8.03, "neighbours": 2, "spins": "parallel", "J_meV": -0.01}]}, "structure": {"cell": {"a": 15.31, "b": 4.875, "c": 8.63, "beta": 114.61}, "sites": [["Li", "8f", 0.1887, 0.141, 0.0511], ["Cu", "4a", 0, 0, 0], ["P", "8f", 0.1013, 0.3676, 0.3135], ["O", "4e", 0, 0.532, 0.25], ["O", "8f", 0.0989, 0.1542, 0.4416], ["O", "8f", 0.1021, 0.2292, 0.1548], ["O", "8f", 0.1793, 0.424, 0.8876]], "relaxed_in": "r²SCAN+U (U = 3 eV on Cu)", "starting_structure": "a calculated one from the Materials Project"}, "ground_state": {"method": "r²SCAN+U", "program": "dft", "energy_above_hull_meV_per_atom": 0, "magnetic_order": "antiferromagnetic"}, "notes_on_the_results": {"notes": ["They are fitted to E = −Σ J e·e over pairs of unit vectors, so a positive J favours parallel spins. There are 7 couplings, out to 8.6 Å, which take in those of longer bonds. Of the couplings, 4 are too small to tell from none, and taken as none. The fit misses the energies by 0.00 meV per spin, where those energies span 2.1 meV per spin.", "All of one atom's couplings add up to: Cu +2.02 meV. In such a sum each counts as positive where it favours this order. In the model, parallel spins lie 2.1 meV per spin above this order, with the structure held.", "Cooled in UppASD, the model ends in a spiral or canted state, 0.03 meV per spin below this order. That gain is 2.5% of the cooled state's energy. In that state the Cu–Cu pairs at 4.88 Å that are parallel in this order have a mean cosine of −0.50, and the Cu–Cu pairs at 8.03 Å that are parallel in this order have a mean cosine of −0.50.", "In a classical Monte Carlo (UppASD) the cooled state orders at 0.87 K, against 8.0 K in mean field. Since that state isn't the collinear order that was calculated, neither of its temperatures is given as a value. Its couplings of over a twentieth of the strongest join the spins only into chains. The Monte Carlo's figure then rests on what little holds the order together, and on the shape of the sample that was simulated, so it isn't given as a value. Whether and where the real crystal orders would also depend on quantum fluctuations and on the anisotropy, which is left out.", "The remaining notes are on the crystal's structure and ground state.", "Learned potentials relaxed some other structures of this formula and put them higher, and DFT didn't calculate them, so one may still be lower."]}, "run_times": {"this_property": ["r²SCAN+U single point, 15 runs (spin-polarised): from 11 s (48 atoms, 18 k-points) to 55 s (48 atoms, 25 k-points) on 16 vCPUs, summing to 5.6 min.", "r²SCAN+U single point (24 atoms, 36 k-points, spin-polarised): 20 s on 4 vCPUs (AMD EPYC).", "UppASD, classical Heisenberg Monte Carlo temperature scan with the model's ground state (2 spins and 6 couplings per cell, supercells of some thousands of spins): 15 s on 16 vCPUs (Intel Xeon).", "Together these used 95 vCPU-minutes."]}}